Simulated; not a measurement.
{"formula": "V3GeC", "space_group": "Cmcm", "property": "surface energy and work function", "of": {"face": "(0 1 0)", "terminations": ["half a plane of Ge, with Ge at 0.12 Å beneath it as cut", "half a plane of Ge, with 2 V at 1.13 Å beneath it as cut"]}, "method": {"name": "r²SCAN on a slab", "program": "dft", "known_error": "In our r²SCAN tests, work functions were 0.2 eV too low on average and up to 0.7 (37 faces of 16 crystals), and five elements' mean surface energies within 21% of measurement; compounds' are untested."}, "notes": ["The surface stress is rough: in our test on one face of a metal, it went from 0.8 to 1.9 N/m with the mesh and the thickness.", "The cut leaves half of one plane on each side, and a face that ends in a whole plane can have very different values.", "The cut breaks 39.7 V–Ge (2.53 to 2.96 Å) and 16.7 V–V (2.94 Å) bonds per nm², for the two new faces together.", "The slab's two sides differ, so its energy and stress are their means, and any pair of numbers is in the order of the terminations.", "The slab is bare and stoichiometric. A learned potential (PET-OMat) chose its cut and starting positions, from which r²SCAN relaxed it, with its middle held. A reconstruction may have been missed, and no other thickness was tried."], "structure": {"cell": {"a": 3.058, "b": 9.949, "c": 7.819}, "sites": [["V", "4c", 0, 0.0413, 0.25], ["V", "8f", 0, 0.3702, 0.0484], ["Ge", "4c", 0, 0.7438, 0.25], ["C", "4a", 0, 0, 0]], "relaxed_in": "r²SCAN", "starting_structure": "a calculated one from the Materials Project", "slab": {"atoms": 60, "thickness_A": 14.9, "surface_cell": {"a": 6.12, "b": 7.82, "gamma": 90.0}}}, "values": {"mean_surface_energy_J_per_m2": 2.37, "work_function_eV": [5.1, 4.48], "mean_tensile_surface_stress_averaged_over_directions_N_per_m": 2.7, "outer_atoms_move_out_from_slab_middle_A": [{"Ge": -0.05}, {"Ge": -0.08}]}, "ground_state": {"method": "r²SCAN", "program": "dft", "energy_above_hull_meV_per_atom": 0, "magnetic_order": "none"}, "notes_on_the_results": {"notes": ["Another cut of this face gives 2.49 J/m², as the mean of its two sides.", "Another cut of this face gives 2.43 J/m²."]}, "run_times": {"this_property": ["The learned potential PET-OMat, first guess at the structure, which DFT may not use (10 atoms): 7 s on 4 vCPUs (Intel Xeon).", "The learned potential PET-OMat, screening and relaxations of candidate slabs, 3 runs (at most 112 atoms): from 35 s (1 face) to 3.2 min (13 faces) on 16 vCPUs (Intel Xeon), summing to 4.5 min.", "r²SCAN relaxation in a fixed cell, 5 runs (cell with vacuum): from 38 s (30 atoms, 60 k-points, 5 steps) to 2.3 min (60 atoms, 30 k-points, 6 steps) on 16 vCPUs, summing to 5.8 min.", "r²SCAN single point, 9 runs: from 18 s (10 atoms, 1,624 k-points) to 2.0 min (60 atoms, 63 k-points, cell with vacuum) on 16 vCPUs (AMD EPYC), summing to 6.8 min.", "Together these used 4.6 vCPU-hours.", "These runs were for 5 cuts of its faces together."]}}